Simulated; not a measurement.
{"material": "amorphous B₆₆Al₂₄Ba₁₀ oxide", "nominal_atomic_percent": {"Al": 9.8, "B": 26.94, "Ba": 4.08, "O": 59.18}, "how_its_cells_were_made": "The learned potential PET-MAD-S 1.6 cooled 6 melts of about 100 atoms (starting temperature 2900 to 4000 K) at 80 to 110 K/ps, with its pressure corrected to DFT's, to 45% of their starting temperature, and then to 300 K in a few ps. VASP, in r²SCAN+rVV10 without spin, then relaxed each glass's atoms and volume at 0 K. Springs kept the hot anions from pairing. So fast a quench leaves more disorder than a real glass has, and the composition may really crystallise or unmix.", "caution": "Some of these results are doubtful; see the notes after them.", "cells": 6, "density": {"method": "The volume that VASP's r²SCAN+rVV10 gave after the learned potential's quench.", "known_error": "It was 4% from the measured density (root mean square) in 45 oxide glasses and dense films.", "g_per_cm3": 2.74}, "thermal_conductivity": {"method": "Calculated by the harmonic theory of Allen and Feldman, in r²SCAN+rVV10 without spin, by our plane-wave PAW DFT code. That relaxed each cell's atoms again at its volume, to 0.003 eV/Å, and found its force constants by perturbation theory, at 500 eV and Γ. They were interpolated to 4×4×4 wavevectors, with the long-ranged forces of the Born charges. A mode's diffusivity sums its couplings to the others by the heat flux, and we gave that sum's delta function a Gaussian's standard deviation of 1.8 to 1.9 meV, which is four spacings of the lower half of the modes. The modes have Bose–Einstein statistics, and the structure is frozen at every temperature. Anharmonicity, the long free paths of sound waves, any electrons' heat and a film's interfaces are left out.", "known_error": "It usually reads low, and it failed its check on films. For about 55 bulk oxide glasses at room temperature, it gave a median 0.8 of the measured value, and 0.65 to 1.1 for eight in ten. About a quarter of those were measured as diffusivities, which we multiplied by our own heat capacities. For 19 oxide and nitride films the median was 0.8 too, but that range was 0.5 to 1.6, and it predicted the changes between one laboratory's films no better than assuming none. In–Zn and In–Ga–Zn oxides read 0.45 to 0.75, and no oxide of Hf or Zr could be checked. Other temperatures are nearly unchecked, and the cold values can be much lower still, as Si₃N₄'s was at 100 K.", "numerical_tests": "In tests on three to fourteen oxide cells each, other k-points, a higher cutoff or HSE06 moved the value at 300 K by under 2%. Twice the atoms moved Al₂O₃'s by 2%, and SiO₂'s by −1 ± 8%. VASP's force constants, with our own sum, agreed within 3% in two cells.", "cautions": ["Some of these results are doubtful; see the notes after them."], "at_300_k_w_per_m_k": 0.594, "its_standard_error_over_the_cells": 0.01, "by_cell_at_300_k_w_per_m_k": {"1": 0.654, "2": 0.588, "3": 0.567, "4": 0.582, "5": 0.61, "6": 0.564}, "thermal_diffusivity_at_300_k_mm2_per_s": 0.317, "by_temperature_w_per_m_k": {"100 K": 0.305, "150 K": 0.407, "200 K": 0.485, "250 K": 0.546, "300 K": 0.594, "400 K": 0.667, "500 K": 0.718, "600 K": 0.754}, "notes_on_the_results": {"cautions": ["In cells 5 and 6, some interpolated modes away from Γ are imaginary, and are left out."]}}, "minimum_thermal_conductivity": {"method": "Cahill and Pohl's formula, for comparison, with the speeds of sound from Voigt's averages of VASP's r²SCAN+rVV10 elastic constants. For those a learned potential proposed how the ions follow a strain.", "known_error": "For about 75 oxides and nitrides, the value at 300 K was a median 1.0 times the measured one, and 0.7 to 1.6 for eight in ten. Such cells' Young's moduli average about a fifth under the measured ones, so the speeds are probably a tenth low.", "longitudinal_and_transverse_speeds_km_per_s": [4.8, 2.64], "at_300_k_w_per_m_k": 0.94, "at_high_temperature_w_per_m_k": 1.0}, "thermodynamics": {"method": "Our harmonic sums over the same r²SCAN+rVV10 modes of our DFT code, at constant volume.", "known_error": "They weren't checked against measurements. They leave out anharmonicity, expansion, the glass transition and the configurational entropy.", "heat_capacity_j_per_g_k": {"100 K": 0.271, "150 K": 0.395, "200 K": 0.505, "250 K": 0.601, "300 K": 0.684, "400 K": 0.815, "500 K": 0.91, "600 K": 0.977}, "vibrational_entropy_at_300_k_j_per_k_and_mole_of_atoms": 14.6, "zero_point_energy_mev_per_atom": 114.0}, "vibrations": {"method": "Our sums over the same harmonic r²SCAN+rVV10 modes and Allen–Feldman diffusivities of our DFT code, with the cells pooled. A participation ratio is 1 where all atoms share a mode's energy equally.", "known_error": "They weren't checked against measurements. In four cells of various glasses, VASP's wavenumbers agreed within about 5 cm⁻¹ (root mean square). So small a cell describes the lowest band poorly, and overstates a localised mode's participation ratio.", "columns": ["per cent of the modes", "their mean diffusivity in mm²/s", "per cent of the conductivity at 300 K", "their mean participation ratio at Γ", "per cent of the infrared intensity at Γ, by the Born charges of every cell"], "by_wavenumber_per_cm": {"0 to 100": [8.1, 0.526, 23.8, 0.21, 0.5], "100 to 200": [12.7, 0.373, 25.5, 0.35, 1.0], "200 to 300": [9.9, 0.316, 15.7, 0.36, 1.3], "300 to 400": [8.0, 0.315, 11.3, 0.36, 2.3], "400 to 500": [7.4, 0.272, 7.8, 0.34, 2.9], "500 to 600": [7.6, 0.208, 5.1, 0.34, 4.0], "600 to 700": [9.4, 0.184, 4.5, 0.3, 6.2], "700 to 800": [8.3, 0.174, 3.1, 0.28, 6.9], "800 to 900": [4.0, 0.126, 0.8, 0.22, 3.9], "900 to 1000": [3.7, 0.135, 0.6, 0.18, 4.7], "1000 to 1100": [3.6, 0.108, 0.4, 0.15, 5.1], "1100 to 1200": [2.3, 0.094, 0.1, 0.09, 11.0], "1200 to 1300": [4.4, 0.214, 0.5, 0.14, 17.4], "1300 to 1400": [4.1, 0.196, 0.3, 0.11, 14.2], "1400 to 1500": [4.5, 0.277, 0.3, 0.13, 14.1], "1500 to 1600": [1.6, 0.212, 0.1, 0.07, 3.7], "1600 to 1700": [0.1, 0.038, 0.0, 0.02, 0.2], "2000 to 2100": [0.2, 0.016, 0.0, 0.02, 0.8]}}, "dielectric_response": {"method": "Perturbation theory in r²SCAN+rVV10 by our DFT code, on a shifted 2×2×2 mesh, with the ions' part from the harmonic modes at Γ. One soft mode can dominate that part in a cell, so these are medians over every cell.", "known_error": "These weren't themselves checked against measurements. In 356 oxide cells both constants were a median 2% above those of a method in VASP, whose static constant erred by about 25% against measured oxides. That one was 1.6 to 1.8 times too high for five of nine films with much La or Zr, and only 0.4 to 0.6 of the four highest measured constants, those of Nb₂O₅, SrTa₂O₆, LaLuO₃ and a bismuth borate.", "electronic_dielectric_constant": 2.42, "static_dielectric_constant": 6.18, "mean_born_charges_e": {"Al": 2.74, "B": 2.15, "Ba": 2.63, "O": -1.61}}, "notes_on_the_results": {"caution": ["In these cells, as last relaxed in r²SCAN+rVV10 by our DFT code, boron has only two neighbours within 2 Å at 3 of 161 sites. The learned potential's fast quench often leaves such atoms, which a real glass needn't have. In r²SCAN+rVV10, cells with them typically have a harmonic mode at 1,800 to 2,100 cm⁻¹, which cells without them lack."]}, "run_times": ["r²SCAN+rVV10 relaxation, perturbation theory with a field and Allen–Feldman sums in our DFT code, 6 runs (98 to 103 atoms): 301 to 458 s each on 16 vCPUs (AMD EPYC, Intel Xeon)."]}